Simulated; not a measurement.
{"formula": "Sr2(CN2)F2", "space_group": "P-3m1", "property": "effective masses", "method": {"name": "r²SCAN without spin–orbit coupling or phonons, as the bare bands' conductivity masses, averaged over each edge's carriers at 300 K", "program": "The DFT code and BoltzTraP2 26.3.1", "known_error": "We have no test on bands as narrow as its holes', whose masses depend strongly on the functional, and whose real carriers often hop as small polarons, while in our tests the electrons' masses of 12 semiconductors were 8% off HSE06's."}, "notes": ["A carrier's mass is the harmonic mean over directions.", "The distance to the next band is the least at one k-point, among the states within 0.1 eV of the edge.", "Values are capped at 50 mₑ. A heavier mass is only rough, and the interpolation's noise can make it far too light.", "The remaining notes are on the crystal's structure and ground state.", "The gap in r²SCAN is typically 20 to 30% too narrow, by our tests."], "values": {"electron_mass_mₑ": 0.62, "electron_masses_by_direction_mₑ": {"in the ab plane": 0.54, "along c": 0.88}, "electron_density_of_states_mass_mₑ": 0.63, "effective_density_of_conduction_states_at_300_K_per_cm3": 1.2e+19, "conduction_bottom_at": "Γ", "distance_to_the_next_conduction_band_eV": 1.49, "hole_mass_mₑ": 16, "hole_masses_by_direction_mₑ": {"in the ab plane": 12, "along c": "over 50"}, "hole_density_of_states_mass_mₑ": 24, "effective_density_of_valence_states_at_300_K_per_cm3": 3e+21, "valence_top_at": "Γ", "distance_to_the_next_valence_band_eV": 0.0}, "structure": {"cell": {"a": 4.032, "c": 8.355}, "sites": [["Sr", "2d", "1/3", "2/3", 0.2963], ["C", "1a", 0, 0, 0], ["N", "2c", 0, 0, 0.1472], ["F", "2d", "1/3", "2/3", 0.5962]], "relaxed_in": "r²SCAN", "starting_structure": "a calculated one, made by putting other elements into a structure from the Materials Project or the Crystallography Open Database and relaxing it with the learned potential PET-OMat"}, "ground_state": {"method": "r²SCAN", "program": "dft", "energy_above_hull_meV_per_atom": 7, "magnetic_order": "none"}, "notes_on_the_results": {"notes": ["Holes, whose edge lies at Γ: 11.6 mₑ in the ab plane and 64 along c, with a harmonic mean of 15.9. Their density-of-states mass, with all bands and valleys, is 24.1 mₑ. Two bands meet at the edge."]}, "run_times": {"this_property": ["r²SCAN single point with band energies, 4 runs (7 atoms, 108 k-points): from 4 s (bands at 1 k-point) to 6 s (bands at 71 k-points) on 4 vCPUs (AMD EPYC), summing to 21 s.", "r²SCAN single point with band energies, 2 runs (7 atoms, 108 k-points, bands at 320 k-points): 6 to 9 s each on 16 vCPUs (AMD EPYC).", "BoltzTraP2, band interpolation and Boltzmann transport (7 atoms, 3 bands, 164 irreducible k-points): 7 s on 4 vCPUs (AMD EPYC).", "Together these used 5.9 vCPU-minutes."]}}